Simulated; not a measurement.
{"formula": "La3Au4Al7", "space_group": "C2/m", "property": "relaxed structure and formation energy", "method": {"name": "r²SCAN", "program": "our DFT code", "known_error": "On alloys and other crystals with few anions or none in our tests, it missed measured formation enthalpies by 0.05 eV per atom and volumes by 1.5% on average. Its competing phases and elements may have used any of our builds. Put on one zero, their energies agreed within 0.13 meV per atom in nine of ten, but about one magnetic run in fifty ended in another state."}, "notes": ["A learned potential took the relaxation's first steps, and DFT finished it. No distortion of lower symmetry was looked for, except any that an order of spins or orbitals brings, so the crystal may be unstable against one.", "The values with spin–orbit coupling rest on a further run, with no atom moved. All the others leave it out. In our tests on six compounds, our DFT code and VASP differed by 0.01 eV per atom on average in the coupling's effect on the formation energy.", "The hull is built from a list of measured and predicted phases of these elements, in the same method. Most of those were relaxed by a learned potential and then loosely by DFT, which in a few left the potential's cell as it was.", "In our tests the cohesive energies of 22 transition metals missed by 0.4 eV per atom on average, and a compound carries its elements' errors in proportion.", "The states at the Fermi level are averaged over about 0.1 eV.", "A label such as La1 counts that element's sites, in the structure's order.", "The formation energy is relative to double hcp La, fcc Au and fcc Al.", "Our list of phases has no other structure of this formula, so none was compared."], "values": {"formation_energy_eV_per_atom": -0.711, "energy_above_hull_meV_per_atom": 62, "cohesive_energy_eV_per_atom": 4.33, "band_gap_eV": 0.0, "states_at_fermi_level_per_eV_per_atom": 0.38, "unenhanced_sommerfeld_coefficient_mJ_per_K2_per_mol_of_atoms": 0.91, "density_g_per_cm3": 7.98, "volume_Å3_per_atom": 20.72, "magnetic_order": "none", "formation_energy_with_spin_orbit_eV_per_atom": -0.74, "band_gap_with_spin_orbit_eV": 0.0, "states_at_fermi_level_with_spin_orbit_per_eV_per_atom": 0.37, "dimensions_of_bonding": 3, "is_polar": false, "nearest_neighbours_Å": {"Au–Al": 2.57, "La–Al": 3.18, "La–Au": 3.19}, "neighbours": {"La1": "6 Au (2 at 3.19 and 4 at 3.29 Å) and 10 Al (2 at 3.38, 4 at 3.49 and 4 at 3.60 Å)", "La2": "10 Al at 3.18 to 3.54 Å and 6 Au (4 at 3.24 to 3.27 and 2 at 3.68 to 3.70 Å)", "Au1": "6 Al at 2.64 to 2.82 Å and 4 La (1 at 3.19, 2 at 3.24 and 1 at 3.70 Å)", "Au2": "5 Al at 2.57 to 2.77 Å and 4 La (2 at 3.27 and 2 at 3.29 Å)", "Al1": "2 Au at 2.82 Å, 6 Al (2 at 3.01 and 4 at 3.05 Å) and 4 La at 3.34 Å [cuboctahedron]", "Al2": "3 Au (2 at 2.63 and 1 at 2.77 Å), 3 Al (2 at 3.00 and 1 at 3.01 Å) and 4 La (2 at 3.18, 1 at 3.36 and 1 at 3.38 Å)", "Al3": "4 Au (2 at 2.64, 1 at 2.69 and 1 at 2.72 Å), 1 Al at 2.73 Å and 5 La (2 at 3.23, 2 at 3.49 and 1 at 3.54 Å)", "Al4": "3 Au (1 at 2.57 and 2 at 2.80 Å), 5 Al (1 at 2.73, 2 at 3.00 and 2 at 3.05 Å) and 4 La (1 at 3.25, 1 at 3.27 and 2 at 3.60 Å)"}, "shortest_distances_of_other_pairs_Å": {"Au–Au": 3.95}, "lowest_mixture_of_other_formulas": [{"formula": "La2Au3Al5", "space_group": "Ibam", "share_of_atoms": 0.714, "formation_energy_eV_per_atom": -0.779, "structure_is_from": "OQMD"}, {"formula": "LaAuAl3", "space_group": "I4mm", "share_of_atoms": 0.179, "formation_energy_eV_per_atom": -0.721, "structure_is_from": "the Materials Project"}, {"formula": "LaAuAl", "space_group": "Imm2", "share_of_atoms": 0.107, "formation_energy_eV_per_atom": -0.818, "structure_is_from": "OQMD"}], "energy_above_that_mixture_meV_per_atom": 62}, "structure": {"cell": {"a": 16.419, "b": 4.428, "c": 9.867, "beta": 126.01}, "sites": [["La", "2a", 0, 0, 0], ["La", "4i", 0.3119, 0, 0.315], ["Au", "4i", 0.1287, 0, 0.8534], ["Au", "4i", 0.3451, 0, 0.7175], ["Al", "2c", 0, 0, 0.5], ["Al", "4i", 0.152, 0, 0.4229], ["Al", "4i", 0.3258, 0, 0.9702], ["Al", "4i", 0.4999, 0, 0.2878]], "relaxed_in": "r²SCAN", "before_relaxation": {"source": "a calculated one from the Alexandria database", "space_group": "C2/m", "cell": {"a": 16.453, "b": 4.472, "c": 9.865, "beta": 126.02}, "sites": [["La", "2a", 0, 0, 0], ["La", "4i", 0.3118, 0, 0.3149], ["Au", "4i", 0.1296, 0, 0.8549], ["Au", "4i", 0.3449, 0, 0.7171], ["Al", "2c", 0, 0, 0.5], ["Al", "4i", 0.1505, 0, 0.4227], ["Al", "4i", 0.3264, 0, 0.9687], ["Al", "4i", 0.4996, 0, 0.2887]]}}, "notes_on_the_results": {"notes": ["No lower state came from starting with parallel or opposed spins."]}, "run_times": {"relaxation_and_ground_state": ["The learned potential PET-MAD, first guess at the structure, which DFT may not use (14 atoms): 11 s on 4 vCPUs (AMD EPYC).", "Our DFT code, r²SCAN single point, 2 runs (14 atoms): 17 s (135 k-points, light settings) and 19 s (40 k-points, spin-polarised) on 4 vCPUs (AMD EPYC).", "Our DFT code, r²SCAN single point, 13 runs: from 6 s (14 atoms, 144 k-points, light settings) to 33 s (28 atoms, 72 k-points, spin-polarised, light settings) on 16 vCPUs (AMD EPYC), summing to 3.4 min.", "Our DFT code, r²SCAN relaxation, 2 runs (14 atoms): 15 s (135 k-points, 6 steps) and 22 s (324 k-points, 4 steps) on 16 vCPUs (AMD EPYC).", "Our DFT code, r²SCAN single point with band energies (14 atoms, 160 k-points, bands at 218 k-points): 23 s on 16 vCPUs (AMD EPYC).", "Our DFT code, r²SCAN single point with density of states (14 atoms, 81 k-points, 648-point k-mesh for the density of states): 16 s on 16 vCPUs (AMD EPYC).", "Our DFT code, r²SCAN+SOC single point with density of states (14 atoms, 81 k-points, 648-point k-mesh for the density of states): 49 s on 16 vCPUs (AMD EPYC).", "Together these used 91 vCPU-minutes."]}}